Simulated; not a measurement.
{"formula": "C14H11ClN4O2S", "space_group": "P-1", "property": "refractive index and optical absorption", "method": {"name": "r²SCAN+rVV10 by independent particles, moved to HSE06's gap, without excitons, local fields, phonons or spin–orbit coupling", "program": "dft", "known_error": "In our tests on three crystals of molecules or rare-gas atoms the refractive index was 6 to 9% too high, partly because their relaxed cells are denser than the measured ones."}, "notes": ["Local fields, which are strong in a molecule or a molecular ion, would lower the index most along its bonds, and can halve the birefringence, though they hardly changed a carbonate's.", "The onsets rest on HSE06's gap, which is too narrow in such crystals, and leave out excitons, which lower a real edge and so take back much of that error, or reverse it. In our two tests, that gap lay 0.3 and 0.4 eV above the measured edge of absorption.", "Coordinates of k are in the reciprocal axes of the conventional cell.", "The remaining notes are on the crystal's structure and ground state.", "In a crystal of molecules, the gap in r²SCAN+rVV10 was typically 35 to 45% narrower than by G₀W₀ in our tests."], "caution": "Some of these results are doubtful; see the notes after them.", "structure": {"cell": {"a": 7.63, "b": 9.041, "c": 11.112, "alpha": 98.13, "beta": 94.86, "gamma": 115.12}, "sites": [["C", "2i", 0.0477, 0.0287, 0.2821], ["C", "2i", 0.0843, 0.2685, 0.431], ["C", "2i", 0.1123, 0.8101, 0.5614], ["C", "2i", 0.1484, 0.051, 0.7085], ["C", "2i", 0.1505, 0.5558, 0.8627], ["C", "2i", 0.165, 0.1881, 0.3522], ["C", "2i", 0.1515, 0.7075, 0.8601], ["C", "2i", 0.2324, 0.9721, 0.6302], ["C", "2i", 0.2302, 0.5248, 0.9707], ["C", "2i", 0.2348, 0.8355, 0.9651], ["C", "2i", 0.3061, 0.3561, 0.0772], ["C", "2i", 0.3089, 0.6553, 0.0772], ["C", "2i", 0.3128, 0.8115, 0.0723], ["C", "2i", 0.3766, 0.4837, 0.1856], ["H", "2i", 0.1097, 0.967, 0.2205], ["H", "2i", 0.0924, 0.729, 0.776], ["H", "2i", 0.1776, 0.7471, 0.5035], ["H", "2i", 0.1751, 0.393, 0.4842], ["H", "2i", 0.2382, 0.1747, 0.763], ["H", "2i", 0.2368, 0.9551, 0.9598], ["H", "2i", 0.3129, 0.2391, 0.079], ["H", "2i", 0.3777, 0.9104, 0.1531], ["H", "2i", 0.5094, 0.161, 0.6787], ["H", "2i", 0.4906, 0.9807, 0.5894], ["H", "2i", 0.484, 0.5603, 0.3701], ["O", "2i", 0.4552, 0.1862, 0.249], ["O", "2i", 0.4704, 0.6559, 0.5367], ["N", "2i", 0.2345, 0.3769, 0.9732], ["N", "2i", 0.3795, 0.6297, 0.1844], ["N", "2i", 0.4246, 0.0517, 0.619], ["N", "2i", 0.4531, 0.4655, 0.2973], ["S", "2i", 0.4124, 0.2877, 0.3421], ["Cl", "2i", 0.0539, 0.4016, 0.7316]], "relaxed_in": "r²SCAN+rVV10", "starting_structure": "a measured one from the Crystallography Open Database"}, "values": {"refractive_index_at_long_wavelengths": 1.88, "electronic_permittivity": 3.53, "refractive_index_at_589_nm": 1.96, "refractive_index_at_589_nm_by_polarisation": {"at 35° from a": 1.84, "at 52° from c": 1.98, "at 24° from b": 2.06}, "birefringence_at_long_wavelengths": 0.172, "birefringence_at_589_nm": 0.216, "abbe_number": 13, "onset_of_direct_absorption_at_1_per_μm_eV": 3.03, "onset_above_band_gap_eV": 0.08, "onset_of_direct_absorption_at_10_per_μm_eV": 3.7, "direct_absorption_at_589_nm_per_μm": 0, "efficiency_of_an_ideal_solar_cell_0.5_μm_thick_by_direct_absorption_percent": 2.6}, "ground_state": {"method": "r²SCAN+rVV10", "program": "dft", "energy_above_hull_meV_per_atom": 272, "magnetic_order": "none"}, "notes_on_the_results": {"notes": ["Every transition is moved up by 0.79 eV, which makes the least direct gap 2.97 eV, as in HSE06. The band gap in HSE06 is 2.95 eV, and without phonons nothing is absorbed between the two.", "The transition across r²SCAN+rVV10's least direct gap, at the zone-boundary point k = (0.5, −0.5, 0), is forbidden or nearly so: its Kane energy 2|p|²/m is under 0.01 eV. The first transition at that point whose mean Kane energy is 1 eV or more lies 0.99 eV higher.", "Some polarisation reaches 1 per μm at 3.00 eV, but from 3.28 to 3.62 eV none does, and only at 3.77 eV do they all. The first polarisation lies at 28° from c and the last at 35° from c, 53° apart. In between, the strongest absorption falls back to 0.00 per μm, at 3.44 eV.", "Up to 10 eV, the mean ε₂, smoothed by 0.1 eV, has 5 peaks, of which the lowest in energy and the most prominent are 0.30 at 3.2 eV, 4.5 at 4.5 eV, 2.7 at 6.2 eV and 1.2 at 7.4 eV.", "Sunlight (AM1.5G) offers 2.1 mA/cm² above the band gap of 2.95 eV, of which a film 500 nm thick on a mirror, with no reflection at its front, absorbs 1.1. With only the radiative loss of a perfect absorber with that gap, a film's efficiency would be 2.6%.", "A weaker band lies below the main absorption, and the onset at 1 per μm may be either's.", "The remaining notes are on the crystal's structure and ground state.", "Its volume ends 6% smaller than in the measured structure from which it began. The calculation leaves out thermal and zero-point expansion."]}, "run_times": {"this_property": ["HSE06 single point with band energies (66 atoms, 18 k-points, bands at 7 k-points): 55 s on 32 vCPUs (Intel Xeon).", "r²SCAN+rVV10 single point with independent-particle optics (66 atoms, 36 k-points, 274 bands, k·p interpolation between the k-points): 34 s on 16 vCPUs (AMD EPYC).", "r²SCAN+rVV10 single point with independent-particle optics (66 atoms, 36 k-points, 1 k-point for the optics, 86 empty bands): 62 s on 16 vCPUs (Intel Xeon).", "Together these used 55 vCPU-minutes."]}}